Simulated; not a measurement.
{"formula": "La2Pd3Zn4Al", "space_group": "P-4m2", "property": "optical response and colour of a metal", "method": {"name": "r²SCAN", "program": "dft", "known_error": "In our tests on 21 metals, its reflectance near 633 nm missed the measured one by 4 percentage points in the median, but by 19 to 28 in copper, TiN and AuAl₂, and in an earlier test by 38 in VN."}, "notes": ["The spectrum is that of independent particles, without local fields or spin–orbit coupling. The free electrons' damping isn't calculated, but taken as 0.1 eV. The transitions between bands are smeared by 0.1 eV, and their lifetimes, which would smooth peaks and dips, are left out.", "A reflectance is a flat surface's at normal incidence, and the colour is that of its mirror reflection in daylight. They and ε are means over polarisations. The film is free-standing and has that mean ε, and the sunlight is AM1.5G. The sphere is far smaller than the wavelength, and a value for a range is a mean over photon energy.", "r²SCAN misplaces the f levels of La, so the transitions from or to them are unreliable.", "The lowest plasmon is taken as the first energy at which ε₁ rises through zero with an ε₂ under 2, or under 5 if that zero is sharp. The strongest peak of energy loss can lie far higher. Over 8 eV ε₁ often grazes zero, so the plasmon can be many eV wide, and another zero could have counted. Its energy hasn't been tested against measurement."], "structure": {"cell": {"a": 4.153, "c": 11.263}, "sites": [["La", "2g", 0, 0.5, 0.2532], ["Pd", "1a", 0, 0, 0], ["Pd", "2g", 0, 0.5, 0.635], ["Zn", "1c", 0.5, 0.5, 0.5], ["Zn", "1d", 0, 0, 0.5], ["Zn", "2g", 0, 0.5, 0.8644], ["Al", "1b", 0.5, 0.5, 0]], "relaxed_in": "r²SCAN", "starting_structure": "a calculated one from the Alexandria database"}, "values": {"unscreened_plasma_energy_of_free_electrons_eV": 4.3, "least_unscreened_plasma_energy_over_polarisations_eV": 2.94, "polarisation_of_plasmon_and_onset": "across c", "lowest_plasmon_eV": 12.35, "interband_onset_eV": null, "reflectance_percent": {"450 nm": 53, "550 nm": 58, "633 nm": 64, "650 nm": 66}, "permittivity_at_633_nm": {"ε1": -8.9, "ε2": 12}, "interband_ε2": {"0.5 eV": 101, "0.75 eV": 56, "1 eV": 38, "1.25 eV": 32, "1.5 eV": 19, "2 eV": 12, "3 eV": 8.5, "5 eV": 5.6}, "plasmonic_quality_−ε1/ε2_at_633_nm": 0.73, "colour_CIELAB": {"L*": 81, "a*": 1, "b*": 6, "C*": 6}, "sunlight_absorbed_by_an_opaque_piece_percent": 33, "daylight_through_a_10_nm_film_percent": 33, "width_of_hyperbolic_range_eV": 0.0, "absorption_of_a_small_sphere_in_water_um2_per_um3": {"400 to 700 nm": 24, "700 to 1350 nm": 4.4}, "mean_interband_ε2_from_800_to_2500_nm": 44}, "ground_state": {"method": "r²SCAN", "program": "dft", "energy_above_hull_meV_per_atom": 58, "magnetic_order": "none"}, "notes_on_the_results": {"notes": ["The free electrons' plasma energy is 4.30 eV (4.8 across c and 2.9 along c). The plasmon is given for light polarised across c, where the crystal conducts best. With the transitions between bands, the lowest plasmon lies at 12.35 eV, where that polarisation's ε₁ rises through zero and ε₂, with the free electrons' part, is 0.98.", "For light polarised across c, the ε₂ of the transitions between bands is already over 1 at 0.3 eV, the lowest energy that is looked at, so no onset is given. A clear window, in which it stays under 1 just above the plasmon, is looked for only where the plasmon lies under 5 eV.", "At 633 nm, depending on the polarisation, it reflects 63% across c and 67% along c, a contrast of 5 points by the unrounded values.", "The absorption of a small sphere of it in water has no strong, clear peak between 0.5 and 5 eV, but rises to 81 μm² per μm³ by 5 eV. The sphere's plasmon needs ε₁ near −3.5 and a small ε₂.", "From 3.14 eV to 3.72 eV, ε₁ is negative for one polarisation and positive for another. But to count as hyperbolic it has to be larger in size than ε₂ in both, and no such range is 0.05 eV wide. Within that stretch it comes nearest at 3.36 eV, where ε is −2.6 + 8.3i across c and 1.1 + 8.7i along c."]}, "run_times": {"this_property": ["r²SCAN single point with independent-particle optics (10 atoms, 324 k-points, 162-point k-mesh for the optics, 164 bands, k·p interpolation between the k-points): 2.6 min on 4 vCPUs (AMD EPYC)."]}}